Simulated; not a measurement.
{"formula": "Cu2ScGaO4", "space_group": "P-3m1", "property": "point defect", "of": {"defect": "Cu vacancy"}, "method": {"name": "HSE06 supercell at one k-point, with the atoms held where r²SCAN left them after a search in PBEsol, and corrected for its size", "program": "VASP 6.6.1, with our DFT code for the band gap and the permittivities, and pydefect 0.10.1 for the correction"}, "notes": ["Charges from +1 to −1 were calculated, in a supercell of 96 atoms whose images lie 10.7 Å apart. There, at one mean-value k-point, away from Γ, VASP relaxed eight defect structures with PBEsol, and then, with r²SCAN, the best at each charge that the defect held. A relaxation stops, often at its first step in the second functional, once it is predicted to gain under 4 meV more in the first or 8 meV in the second, and that gain is counted. One that runs out of steps may have up to 50 meV left. The size correction (after Kumagai and Oba) uses a static permittivity of 7.4 to 13.1 by axis.", "The remaining notes are on the crystal's structure and ground state.", "r²SCAN binds monovalent Cu in oxides too weakly against divalent Cu and the metal, by about 0.1 eV for each Cu atom in our test against measurement. So it makes Cu₂O unstable against CuO and Cu, though the real one is stable.", "r²SCAN puts Cu's and Ag's filled d levels too high, so such a compound's gap is typically 0.8 to 1.5 eV too narrow, and can close."], "caution": "Some of these results are doubtful; see the notes after them.", "values": {"stable_charges": null, "transition_levels": null}, "structure": {"cell": {"a": 3.092, "c": 11.411}, "sites": [["Cu", "2d", "1/3", "2/3", 0.2538], ["Sc", "1a", 0, 0, 0], ["Ga", "1b", 0, 0, 0.5], ["O", "2d", "1/3", "2/3", 0.0937], ["O", "2d", "1/3", "2/3", 0.4154]], "relaxed_in": "r²SCAN", "starting_structure": "a calculated one from the Open Quantum Materials Database"}, "ground_state": {"method": "r²SCAN", "program": "our DFT code", "energy_above_hull_meV_per_atom": 38, "magnetic_order": "none"}, "notes_on_the_results": {"notes": ["VASP then ran HSE06 on three of the defect's structures and on the perfect cell, with the atoms held. Those are the states that were stable in r²SCAN or might become so, and the hybrid hasn't tested any other charge. The valence-band top is the perfect cell's highest level, moved by r²SCAN's step from its k-point to the true top, and the gap of 2.5 eV is HSE06's by our DFT code.", "Its levels in HSE06 aren't settled, since not every run finished soundly.", "Counting from the valence-band top, the study from r²SCAN's energies, in the same gap, has (0/−1) at 0.07 eV.", "These further numbers aren't settled. By HSE06's own states, at 0 and −1, (0/−1) lies 0.29 eV above the valence-band top."], "on_the_method": {"known_error": "This sort of defect wasn't checked systematically, but donors' levels deeper than 0.1 eV were 0.3 eV from measured ones on average, and anion vacancies' 0.5 eV."}}, "run_times": {"this_property": ["Our DFT code, r²SCAN single point (8 atoms, 144 k-points): 5 s on 4 vCPUs (AMD EPYC).", "Our DFT code, HSE06 single point with band energies (8 atoms, 225 k-points, bands at 3 k-points): 69 s on 16 vCPUs (AMD EPYC).", "Our DFT code, r²SCAN single point with band energies (8 atoms, 225 k-points, bands at 4 k-points): 9 s on 4 vCPUs (AMD EPYC).", "Our DFT code, r²SCAN DFPT Γ-point phonons, permittivity and Born charges with their ground state (8 atoms, 225 k-points, further k-points of its own for the field's response): 17 s on 16 vCPUs (AMD EPYC).", "pydefect, finite-size charge corrections, 9 runs: 2 to 3 s each on 4 vCPUs, summing to 21 s.", "Its runs, timed or not, include those on the perfect crystal, and the semilocal search for the defect's structures."]}}